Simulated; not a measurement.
{"formula": "Hf2ZrNiPd3As4", "space_group": "Pm", "property": "Seebeck coefficient against doping and temperature", "of": {"carriers": "holes"}, "method": {"name": "Boltzmann equation at a constant relaxation time, on HSE06's bands with spin–orbit coupling, as our own script fitted them to its levels and r²SCAN's", "program": "The DFT code and BoltzTraP2 26.3.1", "known_error": "In our tests on five undoped semimetals at 300 K, it had the wrong sign in two, and missed the measured coefficients by 8 to 79 μV/K, while it gave another, Fe₂VAl, a false gap of about 1 eV. In later tests with the DFT code on ScAs and WSi₂, whose bands overlap by over 1 eV, it had the right signs, and missed their small coefficients by up to 7 μV/K. Our only test on a doped crystal whose bands overlap by over 0.1 eV in r²SCAN was Cu₃SbSe₄, which is really a semiconductor, and there it missed measured coefficients by up to 370 μV/K."}, "notes": ["BoltzTraP2 interpolated the bands from 728 k-points that symmetry leaves distinct, and misses further points near the edges by about 4 meV.", "Each mass is that of one parabolic band with as many holes and the same conductivity or Seebeck coefficient. Those are of the holes alone, and count the undoped crystal's own among them.", "The values without an axis are for grains of all orientations side by side. In so low a symmetry the axes are the conductivity's principal ones, which are found anew at each doping and temperature.", "While one sign of carrier conducts, the coefficient depends on how the relaxation time changes with energy, and not on its length. The second set of values has scattering in proportion to the density of states, which in doped crystals missed measurements by more, nearly always falling short, and sometimes had the wrong sign. Among undoped semimetals it had the measured sign in CoSi, NbP, NbAs, TaAs and ScAs, but on r²SCAN's bands not in Fe₂VAl.", "Doping only moves the Fermi level in the static crystal's bands, which is crude at 10²¹ per cm³. Phonon drag and polarons are left out, and whether the crystal can be so doped or so heated isn't calculated."], "caution": "Some of these results are doubtful; see the notes after them.", "structure": {"cell": {"a": 6.584, "b": 3.877, "c": 7.587, "beta": 90.27}, "sites": [["Hf", "1a", 0, 0, 0], ["Hf", "1b", 0.0766, 0.5, 0.6212], ["Zr", "1a", 0.5051, 0, 0.1304], ["Ni", "1b", 0.1685, 0.5, 0.2538], ["Pd", "1a", 0.3863, 0, 0.744], ["Pd", "1a", 0.915, 0, 0.3718], ["Pd", "1b", 0.6891, 0.5, 0.8682], ["As", "1a", 0.3024, 0, 0.4245], ["As", "1a", 0.7903, 0, 0.6818], ["As", "1b", 0.2827, 0.5, 0.9506], ["As", "1b", 0.7873, 0.5, 0.1934]], "relaxed_in": "r²SCAN", "starting_structure": "a calculated one from the Open Quantum Materials Database"}, "values": {"net_doping_per_cm3": [1e+18, 1e+19, 1e+20, 1e+21], "seebeck_coefficient_microvolt_per_K": {"300 K": [-3, -2, 1, 22], "600 K": [-4, -3, 2, 30], "900 K": [-4, -4, 2, 32]}, "seebeck_coefficient_with_scattering_by_density_of_states_microvolt_per_K": {"300 K": [5, 4, 2, -8], "600 K": [3, 3, 1, -9], "900 K": [2, 2, 0, -9]}, "seebeck_coefficient_by_axis_microvolt_per_K": {"best conducting": {"300 K": [5, 5, 9, 30], "600 K": [9, 10, 16, 43], "900 K": [15, 15, 21, 48]}, "second": {"300 K": [-4, -4, 0, 15], "600 K": [-9, -8, -1, 21], "900 K": [-13, -13, -5, 25]}, "third": {"300 K": [-18, -18, -18, -3], "600 K": [-28, -29, -30, -18], "900 K": [-37, -37, -40, -33]}}, "conductivity_over_relaxation_time_1e18_per_ohm_m_s": {"300 K": [25, 25, 25, 35], "600 K": [26, 26, 26, 35], "900 K": [28, 28, 28, 35]}, "conductivity_over_relaxation_time_by_axis_1e18_per_ohm_m_s": {"best conducting": {"300 K": [34, 35, 35, 59], "600 K": [37, 37, 38, 59], "900 K": [40, 40, 41, 59]}, "second": {"300 K": [27, 27, 26, 36], "600 K": [28, 28, 27, 35], "900 K": [29, 29, 29, 34]}, "third": {"300 K": [14, 14, 13, 10], "600 K": [14, 14, 14, 10], "900 K": [16, 15, 15, 11]}}, "undoped_seebeck_coefficient_microvolt_per_K": {"300 K": -3, "600 K": -4, "900 K": -4}, "undoped_seebeck_coefficient_with_scattering_by_density_of_states_microvolt_per_K": {"300 K": 5, "600 K": 3, "900 K": 2}, "undoped_seebeck_coefficient_by_axis_microvolt_per_K": {"best conducting": {"300 K": 5, "600 K": 9, "900 K": 15}, "second": {"300 K": -4, "600 K": -9, "900 K": -13}, "third": {"300 K": -18, "600 K": -28, "900 K": -37}}, "undoped_conductivity_over_relaxation_time_1e18_per_ohm_m_s": {"300 K": 25, "600 K": 26, "900 K": 28}, "undoped_conductivity_over_relaxation_time_by_axis_1e18_per_ohm_m_s": {"best conducting": {"300 K": 34, "600 K": 37, "900 K": 40}, "second": {"300 K": 27, "600 K": 28, "900 K": 29}, "third": {"300 K": 14, "600 K": 14, "900 K": 16}}, "undoped_carriers_of_each_sign_per_cm3": {"300 K": 2.2e+20, "600 K": 2.6e+20, "900 K": 3.2e+20}, "fermi_level_below_the_valence_band_top_eV": {"300 K": [0.3, 0.31, 0.33, 0.54], "600 K": [0.31, 0.31, 0.33, 0.53], "900 K": [0.31, 0.31, 0.33, 0.51]}, "conductivity_mass_in_electron_masses": {"300 K": [0.44, 0.44, 0.47, 0.81], "600 K": [0.49, 0.49, 0.52, 0.86], "900 K": [0.57, 0.58, 0.6, 0.93]}, "seebeck_mass_in_electron_masses": {"300 K": [0.39, 0.39, 0.42, 0.82], "600 K": [0.44, 0.44, 0.46, 0.68], "900 K": [0.49, 0.49, 0.51, 0.62]}, "highest_power_factor_over_relaxation_time_1e10_W_per_m_K2_s": {"300 K": 1.7, "600 K": 3.1, "900 K": 3.6}, "doping_at_that_power_factor_per_cm3": {"300 K": 1e+21, "600 K": 1e+21, "900 K": 1e+21}, "seebeck_coefficient_at_that_power_factor_microvolt_per_K": {"300 K": 22, "600 K": 30, "900 K": 32}, "overlap_of_these_bands_eV": 0.52}, "ground_state": {"method": "r²SCAN", "program": "dft", "energy_above_hull_meV_per_atom": 16, "magnetic_order": "none"}, "notes_on_the_results": {"notes": ["The bands are r²SCAN's, corrected by a fit to HSE06's own levels at 54 k-points. Near the edges the fit misses a point that is left out of it by about 8 meV, on average.", "The bands have an overlap of 0.52 eV, against an overlap of 0.37 eV in r²SCAN with spin–orbit coupling. A narrow gap or an overlap can change much with the method, and these results with it. HSE06 was made self-consistent on a thin k-mesh, which can widen a narrow gap by about 0.05 eV.", "Within 0.3 eV of their top, the valence bands have maxima at the zone-boundary point k = (0.5, 0, 0) (one valley). Here k is in the reciprocal axes of the conventional cell. Valleys with a barrier of under 15 meV between them count as one.", "If the real crystal has a gap, even HSE06 may leave it too narrow or closed, since the structure was relaxed without one, which can move the bonds that set it.", "The undoped crystal's own electrons and holes change the coefficient by 10 μV/K or more up to 10²⁰ per cm³ at 300 K, up to 10²¹ at 600 K and up to 10²¹ at 900 K, and the second set's often at heavier doping and lower temperature too. Those values, of which some even have their sign reversed, hang on the overlap, and on giving electrons and holes the same relaxation time.", "The undoped values hang on the overlap, and the coefficient above all on the assumption that electrons and holes have the same relaxation time. At 300, 600 and 900 K the two sets disagree even in its sign, so the bands alone don't settle it.", "The highest power factor is sought among the dopings of 10¹⁷ to 10²¹ per cm³ that give the coefficient the carriers' own sign, and leave the Fermi level within 0.5 eV of the overlap. At 300, 600 and 900 K it is still rising at one of those limits. At 300, 600 and 900 K its coefficient is under 100 μV/K in size, so the carriers' own conduction of heat would leave a poor thermoelectric."]}, "run_times": {"this_property": ["r²SCAN+SOC single point with band energies, 15 runs (11 atoms, 256 k-points): from 87 s (bands at 29 k-points) to 2.9 min (bands at 59 k-points) on 16 vCPUs (Intel Xeon), summing to 30 min.", "Gaussian-process model of a hybrid's correction to the bands, 4 runs: 3 to 4 s each on 4 vCPUs (Intel Xeon), summing to 13 s.", "HSE06+SOC single point with band energies, 7 runs (11 atoms, 30 k-points, bands at 6 k-points, light settings): 1.9 to 4.0 min each on 32 vCPUs (Intel Xeon), summing to 21 min.", "BoltzTraP2, band interpolation and Boltzmann transport (11 atoms, 18 bands, 728 irreducible k-points): 31 s on 4 vCPUs (Intel Xeon).", "BoltzTraP2, band interpolation and search for valleys (11 atoms, 18 bands, 728 irreducible k-points): 22 s on 4 vCPUs (Intel Xeon).", "Together these used 20 vCPU-hours."]}}